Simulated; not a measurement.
{"formula": "Cs2MgPo2", "space_group": "Ibam", "property": "electric field gradients and quadrupole couplings", "method": {"name": "r²SCAN+rVV10", "program": "dft", "known_error": "In our tests on 74 crystals, 83 quadrupole couplings of various elements lay typically 10% from the measured ones, and within 25% four times in five, though small ones can be far off."}, "notes": ["The gradients are for atoms at rest. Vzz is the tensor's principal value of largest size. A coupling is the size of eQVzz/h, for the isotope's tabulated quadrupole moment Q (Stone, IAEA, INDC(NDS)-0833, 2021).", "Spin–orbit coupling is left out, which can move the gradients at and beside Po. In our tests it moved some heavy elements' by next to nothing, and Bi's in Bi₂Se₃ by over half.", "We haven't compared a gradient at Po with measurement, so the known error doesn't cover it.", "The remaining notes are on the crystal's structure and ground state.", "Nearly all the compounds of Po from which the hull is built are copies of like elements' compounds, so a missing competing phase is likelier than usual.", "Without spin–orbit coupling, the gap in r²SCAN+rVV10 of a compound of Pb, Bi or Po can be far wider than the real one, as it is in PbTe and Bi₂Te₃.", "With spin–orbit coupling a gap in r²SCAN+rVV10 is usually too narrow, so it needn't be nearer the real one than the gap without."], "structure": {"cell": {"a": 8.124, "b": 15.602, "c": 7.422}, "sites": [["Cs", "8j", 0.1697, 0.3551, 0], ["Mg", "4a", 0, 0, 0.25], ["Po", "8j", 0.1889, 0.1039, 0]], "relaxed_in": "r²SCAN+rVV10", "starting_structure": "a guess, made by putting other elements into another crystal's structure, with its cell estimated from like compounds, by learned potentials and a fit to DFT's volumes"}, "values": {"sites": {"Cs": {"Vzz_1e21_V_per_m2": -2.99, "asymmetry": 0.55, "isotope": "133Cs", "quadrupole_coupling_size_MHz": 0.248, "highest_NQR_line_MHz": 0.051}, "Mg": {"Vzz_1e21_V_per_m2": -0.35, "asymmetry": 0.5, "Vzz_axis": "along c", "isotope": "25Mg", "quadrupole_coupling_size_MHz": 1.67, "highest_NQR_line_MHz": 0.479}, "Po": {"Vzz_1e21_V_per_m2": -22.9, "asymmetry": 0.17}}}, "ground_state": {"method": "r²SCAN+rVV10", "program": "dft", "energy_above_hull_meV_per_atom": 0, "magnetic_order": "none"}, "run_times": {"this_property": ["r²SCAN+rVV10 single point with electric field gradients (10 atoms, 75 k-points): 44 s on 4 vCPUs (Intel Xeon)."]}}